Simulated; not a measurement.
{"formula": "CaNiGe2", "space_group": "Cmcm", "property": "relaxed structure and formation energy", "method": {"name": "r²SCAN", "program": "dft", "known_error": "On alloys and other crystals with few anions or none in our tests, it missed measured formation enthalpies by 0.05 eV per atom and volumes by 1.5% on average."}, "notes": ["A learned potential took the relaxation's first steps, and DFT finished it. No distortion of lower symmetry was looked for, except any that an order of spins or orbitals brings, so the crystal may be unstable against one.", "The hull is built from a list of measured and predicted phases of these elements, in the same method. Most of those were relaxed by a learned potential and then loosely by DFT, which in a few left the potential's cell as it was.", "In our tests the cohesive energies of 22 transition metals missed by 0.4 eV per atom on average, and a compound carries its elements' errors in proportion.", "The states at the Fermi level are averaged over about 0.1 eV.", "A label such as Ge1 counts that element's sites, in the structure's order.", "The formation energy is relative to fcc Ca, ferromagnetic fcc Ni and diamond Ge."], "caution": "Some of these results are doubtful; see the notes after them.", "values": {"formation_energy_eV_per_atom": -0.57, "energy_above_hull_meV_per_atom": 0, "cohesive_energy_eV_per_atom": 4.19, "band_gap_eV": 0.0, "states_at_fermi_level_per_eV_per_atom": 0.42, "unenhanced_sommerfeld_coefficient_mJ_per_K2_per_mol_of_atoms": 0.99, "density_g_per_cm3": 5.56, "volume_Å3_per_atom": 18.22, "magnetic_order": "none", "dimensions_of_bonding": 3, "is_polar": false, "nearest_neighbours_Å": {"Ni–Ge": 2.32, "Ca–Ge": 3.13}, "neighbours": {"Ca": "10 Ge at 3.13 to 3.34 Å and 4 Ni at 3.16 Å", "Ni": "5 Ge (1 at 2.32, 2 at 2.37 and 2 at 2.43 Å) and 4 Ca at 3.16 Å", "Ge1": "1 Ni at 2.32 Å, 2 Ge at 2.50 Å and 6 Ca (4 at 3.13 and 2 at 3.34 Å)", "Ge2": "4 Ni (2 at 2.37 and 2 at 2.43 Å), 4 Ge at 2.92 Å and 4 Ca (2 at 3.14 and 2 at 3.21 Å) [distorted cuboctahedron]"}, "shortest_distances_of_other_pairs_Å": {"Ni–Ni": 3.8}, "lowest_mixture_of_other_formulas": [{"formula": "CaNi2Ge2", "space_group": "I4/mmm", "share_of_atoms": 0.625, "formation_energy_eV_per_atom": -0.557, "structure_is_from": "the Materials Project"}, {"formula": "CaGe2", "space_group": "R-3m", "share_of_atoms": 0.375, "formation_energy_eV_per_atom": -0.56, "structure_is_from": "the Materials Project"}], "energy_above_that_mixture_meV_per_atom": -11}, "structure": {"cell": {"a": 4.217, "b": 17.068, "c": 4.049}, "sites": [["Ca", "4c", 0, 0.1085, 0.25], ["Ni", "4c", 0, 0.3211, 0.25], ["Ge", "4c", 0, 0.457, 0.25], ["Ge", "4c", 0, 0.7505, 0.25]], "relaxed_in": "r²SCAN", "before_relaxation": {"source": "a calculated one from the Materials Project", "space_group": "Cmcm", "cell": {"a": 4.212, "b": 17.088, "c": 4.056}, "sites": [["Ca", "4c", 0, 0.1089, 0.25], ["Ni", "4c", 0, 0.3214, 0.25], ["Ge", "4c", 0, 0.4571, 0.25], ["Ge", "4c", 0, 0.75, 0.25]]}}, "notes_on_the_results": {"notes": ["Learned potentials relaxed some other structures of this formula and put them higher, and DFT didn't calculate them, so one may still be lower. The nearest is in space group Immm, and is estimated to lie about 50 meV per atom higher.", "The relaxed crystal is itself among the listed phases, one from the Materials Project, and the Materials Project or the COD lists a sample in its space group.", "No lower state came from starting with parallel or opposed spins."]}, "run_times": {"relaxation_and_ground_state": ["r²SCAN single point, 10 runs (8 atoms): from 7 s (280 k-points, light settings) to 49 s (280 k-points, spin-polarised, light settings) on 4 vCPUs (AMD EPYC), summing to 3.1 min.", "r²SCAN single point, 4 runs (16 atoms, spin-polarised, light settings): from 18 s (140 k-points) to 46 s (144 k-points) on 16 vCPUs, summing to 2.1 min.", "r²SCAN relaxation (8 atoms, 270 k-points, 6 steps): 23 s on 16 vCPUs (AMD EPYC).", "r²SCAN single point with band energies (8 atoms, 320 k-points, bands at 258 k-points): 7 s on 16 vCPUs (AMD EPYC).", "Together these used 54 vCPU-minutes."]}}